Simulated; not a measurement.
{"formula": "CaSc2Zn6", "space_group": "P6/mmm", "property": "Bader charges", "method": {"name": "r²SCAN, with Bader's analysis of the density", "program": "our DFT code", "known_error": "In our tests on over 100 crystals, our DFT code's and VASP's mean charges of an element differed by 0.01 e in the median, and by about 0.3 e at most, in perchlorates, where our DFT code's match a calculation with all the electrons."}, "notes": ["A Bader charge is not an oxidation state: in a salt it's usually smaller, and in an alloy it also counts how the atoms share the space.", "Our own script averages the atoms' charges, and gives any maximum of the density on a bond between two like atoms of a non-metal or metalloid to those atoms.", "Electrons between the atoms, as in an electride, count as an atom's unless the density has a maximum there."], "values": {"mean_charges_e": {"Ca": 1.31, "Sc": 1.53, "Zn": -0.73}, "mean_basin_volumes_Å3": {"Ca": 13.2, "Sc": 12.4, "Zn": 20.9}}, "structure": {"cell": {"a": 7.588, "c": 3.276}, "sites": [["Ca", "1a", 0, 0, 0], ["Sc", "2c", "1/3", "2/3", 0], ["Zn", "6k", 0.3385, 0, 0.5]], "relaxed_in": "r²SCAN", "starting_structure": "a calculated one from the Alexandria database"}, "ground_state": {"method": "r²SCAN", "program": "our DFT code", "energy_above_hull_meV_per_atom": 40, "magnetic_order": "none"}, "run_times": {"this_property": ["Our DFT code, r²SCAN single point with Bader charges (9 atoms, 735 k-points): 25 s on 4 vCPUs (AMD EPYC)."]}}